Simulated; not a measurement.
{"formula": "Li4InBr5", "space_group": "P3m1", "property": "orbital make-up of the electronic states", "method": {"name": "r²SCAN+rVV10, with Löwdin's projections of the states", "program": "our DFT code", "known_error": "In our tests on 61 crystals, our DFT code and VASP agreed within 0.05 eV on a centre and 1 point on a share nine times in ten, but another choice of orbitals often changes a share by 10 to 60% of itself, and typically moves a centre by 0.1 eV, or by 0.3 for an early metal's d and 0.7 for a metal's p."}, "notes": ["Our DFT code projects the states on free atoms' orbitals, made orthogonal by Löwdin's method, and our own script averages over energy, so counts and shares are approximate.", "A shell's centre is the mean energy of the middle 80% of its filled states, over all its element's atoms, and its marks are the means around their 10% and 90% points. Its count includes its share of the bonds, so a formally empty shell has one too.", "Energies are from the valence-band top, and states are counted down to −17 eV. A shell may have gaps between its marks, so its centre is a mean and needn't be a level. Weight in a distant band can pull a mark far out, and the centre too.", "The shares of the highest filled and the lowest empty state are means over any states that are degenerate with them. Those within 0.3 eV can differ, since a flatter band nearby can outweigh that state.", "The rest of the states lies in shells that aren't named, such as most elements' outer s, or in no orbital, as between the atoms. Most metals' empty p shells aren't projected on, so their neighbours' counts and shares take in part of that weight.", "These states are calculated without spin–orbit coupling, which would split Br 4p and In 5p.", "The remaining notes are on the crystal's structure and ground state.", "The gap of a halide in r²SCAN+rVV10 is typically 25 to 35% too narrow, by our tests."], "values": {"filled_shells": {"In 5s": {"electrons_per_atom": 1.8, "centre_eV": -2.89, "lower_mark_eV": -5.1, "upper_mark_eV": -0.2}, "In 5p": {"electrons_per_atom": 0.9, "centre_eV": null, "lower_mark_eV": null, "upper_mark_eV": -1.4}, "Br 4p": {"electrons_per_atom": 5.7, "centre_eV": -2.23, "lower_mark_eV": -3.4, "upper_mark_eV": -1.2}}, "shares_within_0.3_eV_of_the_valence_band_top_percent": {"Br 4p": 63, "In 5s": 33, "In 5p": 3, "the rest": 2}, "shares_within_0.3_eV_of_the_conduction_band_bottom_percent": {"In 5p": 76, "Br 4p": 15, "In 5s": 2, "the rest": 7}, "shares_of_the_highest_filled_state_percent": {"Br 4p": 56, "In 5s": 41, "In 5p": 2, "the rest": 1}, "shares_of_the_lowest_empty_state_percent": {"In 5p": 76, "Br 4p": 16, "the rest": 8}}, "structure": {"cell": {"a": 4.132, "c": 37.048}, "sites": [["Li", "1a", 0, 0, 0], ["Li", "1a", 0, 0, 0.1777], ["Li", "1a", 0, 0, 0.3556], ["Li", "1a", 0, 0, 0.5331], ["Li", "1a", 0, 0, 0.7665], ["Li", "1b", "1/3", "2/3", 0.0887], ["Li", "1b", "1/3", "2/3", 0.2666], ["Li", "1b", "1/3", "2/3", 0.4446], ["In", "1b", "1/3", "2/3", 0.6535], ["In", "1b", "1/3", "2/3", 0.8867], ["Br", "1a", 0, 0, 0.0685], ["Br", "1a", 0, 0, 0.2464], ["Br", "1a", 0, 0, 0.4244], ["Br", "1a", 0, 0, 0.6025], ["Br", "1a", 0, 0, 0.8357], ["Br", "1b", "1/3", "2/3", 0.1574], ["Br", "1b", "1/3", "2/3", 0.3354], ["Br", "1b", "1/3", "2/3", 0.5133], ["Br", "1b", "1/3", "2/3", 0.7451], ["Br", "1b", "1/3", "2/3", 0.9783]], "relaxed_in": "r²SCAN+rVV10", "starting_structure": "a calculated one from the Alexandria database"}, "ground_state": {"method": "r²SCAN+rVV10", "program": "our DFT code", "energy_above_hull_meV_per_atom": 57, "magnetic_order": "none"}, "notes_on_the_results": {"notes": ["Part of In 5p lies far down, among the s bands, which pull its lower mark down to −14.2 eV, and can pull its centre too, which comes out at −3.94 eV, so neither is given as a value."]}, "run_times": {"this_property": ["Our DFT code, r²SCAN+rVV10 single point with density of states (20 atoms, 147 k-points, 768-point k-mesh for the density of states): 72 s on 16 vCPUs (Intel Xeon)."]}}